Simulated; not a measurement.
{"formula": "Zr3GeCN", "space_group": "P-3m1", "property": "plasma frequency and Fermi velocity", "method": {"name": "r²SCAN", "program": "The DFT code and BoltzTraP2 26.3.1", "known_error": "In our tests on 28 metals, its plasma frequencies missed the measured ones by 13% in the median and were mostly too high, most of all in the magnets Fe and FeSn, at 1.7 and 2.6 times the measured."}, "notes": ["BoltzTraP2 interpolated the bands from 355 irreducible k-points. The sums over the Fermi surface are at 300 K, without spin–orbit coupling. The plasma frequency is Drude's, unscreened. All electrons are taken to have one mean free path λ, which isn't calculated. Correlations that make electrons heavier are left out."], "structure": {"cell": {"a": 3.299, "c": 19.05}, "sites": [["Zr", "1a", 0, 0, 0], ["Zr", "1b", 0, 0, 0.5], ["Zr", "2d", "1/3", "2/3", 0.1361], ["Zr", "2d", "1/3", "2/3", 0.362], ["Ge", "2c", 0, 0, 0.2483], ["C", "2d", "1/3", "2/3", 0.5739], ["N", "2d", "1/3", "2/3", 0.9319]], "relaxed_in": "r²SCAN", "starting_structure": "a calculated one from the Open Quantum Materials Database"}, "values": {"plasma_frequency_eV": 3.9, "rms_fermi_velocity_1e5_m_per_s": 5.29, "resistivity_times_mean_free_path_1e-16_ohm_m2": 18.9, "lowest_plasma_frequency_eV": 3.75, "highest_plasma_frequency_eV": 3.97, "resistivity_times_mean_free_path_along_best_axis_1e-16_ohm_m2": 18.0, "resistivity_times_mean_free_path_along_worst_axis_1e-16_ohm_m2": 21.0}, "ground_state": {"method": "r²SCAN", "program": "dft", "energy_above_hull_meV_per_atom": 95, "magnetic_order": "none"}, "notes_on_the_results": {"notes": ["The plasma frequency is 3.97 eV in the ab plane and 3.75 along c, with a root mean square of 3.90. On their own k-mesh, these sums have 0.31 states per eV and atom at the Fermi level.", "The resistivity times λ is 18.0 × 10⁻¹⁶ Ω m² in the ab plane and 21.0 along c, with a harmonic mean of 18.9."]}, "run_times": {"this_property": ["r²SCAN single point with band energies (12 atoms, 288 k-points, bands at 54 k-points): 26 s on 4 vCPUs (Intel Xeon).", "r²SCAN single point with band energies, 4 runs (12 atoms, 288 k-points): from 12 s (bands at 355 k-points) to 25 s (bands at 320 k-points) on 16 vCPUs, summing to 72 s.", "BoltzTraP2, band interpolation and Boltzmann transport, 3 runs (12 atoms, 8 bands): from 7 s (54 irreducible k-points) to 12 s (355 irreducible k-points) on 4 vCPUs (AMD EPYC), summing to 28 s.", "Together these used 23 vCPU-minutes."]}}